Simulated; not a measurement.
{"formula": "Cr4AlSiC2", "space_group": "P-6m2", "property": "relaxed structure and formation energy", "method": {"name": "r²SCAN", "program": "dft", "known_error": "On magnetic metals in our tests, it missed measured formation enthalpies by 0.08 eV per atom and volumes by 2% on average. Its competing phases and elements may have used any of our builds. Put on one zero, their energies agreed within 0.13 meV per atom in nine of ten, but about one magnetic run in fifty ended in another state."}, "notes": ["A learned potential took the relaxation's first steps, and DFT finished it. No distortion of lower symmetry was looked for, except any that an order of spins or orbitals brings, so the crystal may be unstable against one.", "The hull is built from a list of measured and predicted phases of these elements, in the same method. Most of those were relaxed by a learned potential and then loosely by DFT, which in a few left the potential's cell as it was.", "In our tests the cohesive energies of 22 transition metals missed by 0.4 eV per atom on average, and a compound carries its elements' errors in proportion.", "The states at the Fermi level are averaged over about 0.1 eV.", "A label such as Cr1 counts that element's sites, in the structure's order.", "Our list of phases has no other structure of this formula, so none was compared.", "r²SCAN puts the magnetic metals Cr, Fe and Co too low in energy beside many of their compounds, so one that has been made can seem unstable, most of all where that element is among its competing phases. In our tests, the formation energies of CoSb, Co₂P, Zr₂Co, HfCo₂, FeGe, FeSi and Cr₃Si lay about 0.1 to 0.2 eV per atom above measured ones, but those of Pt's alloys with Cr or Fe (CrPt₃, FePt, FePt₃ and Fe₃Pt) lay about as far below.", "r²SCAN can give a metal moments that are too large, or that the real one lacks, and can choose the wrong order."], "caution": "Some of these results are doubtful; see the notes after them.", "structure": {"cell": {"a": 2.866, "c": 12.349}, "sites": [["Cr", "2g", 0, 0, 0.348], ["Cr", "2h", "1/3", "2/3", 0.17], ["Al", "1a", 0, 0, 0], ["Si", "1d", "1/3", "2/3", 0.5], ["C", "2i", "2/3", "1/3", 0.2571]], "relaxed_in": "r²SCAN", "before_relaxation": {"source": "a calculated one from the Open Quantum Materials Database", "space_group": "P-6m2", "cell": {"a": 2.855, "c": 12.323}, "sites": [["Cr", "2g", 0, 0, 0.3472], ["Cr", "2h", "1/3", "2/3", 0.1719], ["Al", "1a", 0, 0, 0], ["Si", "1d", "1/3", "2/3", 0.5], ["C", "2i", "2/3", "1/3", 0.2569]]}}, "values": {"formation_energy_eV_per_atom": -0.11, "energy_above_hull_meV_per_atom": 36, "cohesive_energy_eV_per_atom": 4.79, "band_gap_eV": 0.0, "states_at_fermi_level_per_eV_per_atom": 0.43, "unenhanced_sommerfeld_coefficient_mJ_per_K2_per_mol_of_atoms": 1.01, "density_g_per_cm3": 5.43, "volume_Å3_per_atom": 10.98, "magnetic_order": "antiferromagnetic", "kind_of_order_is_decided_in_this_method": true, "net_moment_μB_per_formula_unit": 0.0, "dimensions_of_bonding": 3, "is_polar": false, "nearest_neighbours_Å": {"Cr–C": 1.97, "Cr–Si": 2.5, "Cr–Al": 2.67}, "neighbours": {"Cr1": "3 C at 2.00 Å, 3 Si at 2.50 Å and 9 Cr (3 at 2.75 and 6 at 2.87 Å)", "Cr2": "3 C at 1.97 Å, 3 Al at 2.67 Å and 9 Cr (3 at 2.75 and 6 at 2.87 Å)", "Al": "6 Cr at 2.67 Å and 6 Al at 2.87 Å [anticuboctahedron]", "Si": "6 Cr at 2.50 Å and 6 Si at 2.87 Å [anticuboctahedron]", "C": "6 Cr (3 at 1.97 and 3 at 2.00 Å) [CCr₆ octahedron]"}, "lowest_mixture_of_other_formulas": [{"formula": "Cr4Al", "space_group": "I4/m", "share_of_atoms": 0.625, "formation_energy_eV_per_atom": -0.113, "structure_is_from": "Alexandria"}, {"formula": "SiC", "space_group": "P6_3mc", "share_of_atoms": 0.25, "formation_energy_eV_per_atom": -0.3, "structure_is_from": "the Materials Project"}, {"formula": "C", "share_of_atoms": 0.125}], "energy_above_that_mixture_meV_per_atom": 36}, "notes_on_the_results": {"notes": ["Through its 3 C, each Cr shares edges with 3 Cr, and corners with 9 Cr (Cr–C–Cr 92 to 179°). That count leaves out Al and Si.", "The formation energy is relative to antiferromagnetic bcc Cr, fcc Al, diamond Si and graphite.", "In its magnetic order, a distortion strains the crystal by up to 0.8% and shifts atoms by up to 0.04 Å, which is averaged out in the structure that is given."]}, "run_times": {"relaxation_and_ground_state": ["The learned potential PET-OMat, first guess at the structure, which DFT may not use (8 atoms): 10 s on 4 vCPUs (AMD EPYC).", "r²SCAN single point, 21 runs: from 6 s (8 atoms, 432 k-points, light settings) to 36 s (8 atoms, 1,156 k-points, spin-polarised) on 4 vCPUs (AMD EPYC), summing to 6.0 min.", "r²SCAN single point, 11 runs (16 atoms, spin-polarised): from 9 s (216 k-points, light settings) to 25 s (504 k-points) on 16 vCPUs (AMD EPYC), summing to 2.6 min.", "r²SCAN relaxation, 7 runs (spin-polarised): from 12 s (8 atoms, 507 k-points, 7 steps) to 31 s (16 atoms, 224 k-points, 6 steps) on 16 vCPUs, summing to 2.5 min.", "r²SCAN single point with band energies (16 atoms, 504 k-points, bands at 233 k-points, spin-polarised): 43 s on 16 vCPUs (AMD EPYC).", "Together these used 1.9 vCPU-hours."]}}